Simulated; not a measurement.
{"material": "amorphous Y₀.₈Ga₀.₂O₁.₅ on GaN", "family": "amorphous insulators on GaN and silicon carbide", "design": {"channel": "GaN", "host": "Y", "guest": "Ga", "share": 0.2, "nitrogen": 0}, "what": "one cell of amorphous Y₀.₈Ga₀.₂O₁.₅", "formula": "Ga8Y32O60", "method": "Quenched from the melt with the learned potential PET-MAD, which also gave the vibrations, and relaxed with its cell in r²SCAN (our DFT code). The gap with vibrations is from one snapshot, so its difference from the gap at rest is noisy. A gap is at Γ. It passes over one filled level for every 20 anions, and up to as many empty ones that are spread over fewer than ten atoms. The optical permittivity is from r²SCAN in VASP.", "check_against_measurements": {"summary": "Barriers for holes were compared with 18 photoemission values from three groups, mostly of simple oxides on GaN. A change of insulator within one group's values was 0.63 eV off, against 1.03 eV for predicting no change, but among the metal oxides alone it was hardly better than predicting no change. Barriers for electrons failed the same check (1.6 eV off, no better than no change), and oxynitrides, the interface's own dipole and the other properties are unchecked.", "properties": {"barrier for holes": {"bar": "missed, with an error in a change of 0.63 eV, where 0.5 was allowed and predicting no change gives 1.03", "least_change_taken_as_resolved": "0.65 eV"}}, "failed": {"barrier for electrons": "an error in a change of 1.63 eV, against a bar of 0.50 and 1.60 for predicting no change"}}, "known_limit": "Against 12 measured cases on GaN and SiC, ten of this method's conduction edges were within about 0.8 eV, as often high as low. MgO's was about 3 eV too low, and that of an oxide of Al and Ti 1.5 eV too high. So a change in the barrier for electrons between insulators was no better than predicting none.", "caveats": ["By our own rule, a cell is partly crystallised if its cations' strongest Bragg peak is over half a perfect crystal's. Glassy ones have 0.15 to 0.4 of it, and some lie between.", "The hybrid's gaps of these glasses can miss those of real films by about 2 eV either way. Silica's is 9.9 eV against a measured 8.9 (Afanas'ev and Stesmans, 2000), and MgO's barriers on GaN are 2.3 eV for holes and 0.1 for electrons, against a measured 1.2 and 2.8 (Supardan and colleagues, 2019)."], "quench_ps": 13.8, "partly_crystallised": false, "density_g_cm3": 4.979, "optical_permittivity_zz": 3.677, "gap_ev": {"r2scan": 3.904, "hse06": 4.893, "dielectric_dependent_pbe0": 5.825, "dielectric_dependent_pbe0_with_vibrations": 5.613}, "cations": {"Ga": {"anions_around": 4.125, "median_bond_angstrom": 1.854}, "Y": {"anions_around": 6.25, "median_bond_angstrom": 2.287}}, "largest_force_left_ev_angstrom": 0.054, "structure_from_learned_potential": {"lattice_angstrom": [[11.359, 0.0, 0.0], [0.0, 11.359, 0.0], [0.0, 0.0, 11.359]], "sites_fractional": [["Y", 0.9278, 0.2163, 0.8682], ["Y", 0.894, 0.5026, 0.8073], ["O", 0.2102, 0.9216, 0.3873], ["Ga", 0.4488, 0.8479, 0.6298], ["Ga", 0.7909, 0.9525, 0.0019], ["O", 0.4071, 0.9412, 0.2615], ["Y", 0.4387, 0.5837, 0.7051], ["Ga", 0.7064, 0.1867, 0.1743], ["O", 0.6734, 0.4728, 0.3463], ["O", 0.4909, 0.283, 0.3844], ["Y", 0.1521, 0.3238, 0.6733], ["O", 0.9591, 0.6561, 0.1954], ["Y", 0.5121, 0.9106, 0.1024], ["Y", 0.0706, 0.8002, 0.1297], ["O", 0.7899, 0.054, 0.1255], ["O", 0.9252, 0.9196, 0.2726], ["O", 0.7034, 0.0336, 0.3987], ["Y", 0.0749, 0.5814, 0.3353], ["O", 0.822, 0.2278, 0.2889], ["O", 0.6628, 0.8376, 0.2066], ["Y", 0.6984, 0.7638, 0.8438], ["Y", 0.8583, 0.1678, 0.4745], ["Y", 0.224, 0.0545, 0.6871], ["O", 0.0367, 0.1357, 0.7367], ["O", 0.724, 0.3109, 0.533], ["O", 0.2773, 0.2692, 0.054], ["O", 0.1542, 0.9646, 0.8587], ["O", 0.3765, 0.7252, 0.5568], ["Y", 0.9665, 0.1036, 0.1941], ["O", 0.1538, 0.7415, 0.9743], ["Y", 0.3543, 0.5958, 0.1265], ["O", 0.2123, 0.7066, 0.2202], ["Ga", 0.5988, 0.3808, 0.4507], ["O", 0.7383, 0.5689, 0.1383], ["Ga", 0.7666, 0.9038, 0.3114], ["Y", 0.3701, 0.3598, 0.8977], ["Y", 0.1693, 0.7128, 0.6023], ["Y", 0.1518, 0.585, 0.8613], ["O", 0.9782, 0.5389, 0.987], ["Y", 0.9736, 0.9493, 0.751], ["O", 0.7911, 0.5246, 0.6421], ["O", 0.5579, 0.7616, 0.7175], ["Y", 0.6501, 0.6578, 0.2921], ["Y", 0.1599, 0.2655, 0.3898], ["Y", 0.6286, 0.318, 0.7201], ["Y", 0.6967, 0.9424, 0.5796], ["O", 0.1423, 0.9981, 0.1456], ["O", 0.8861, 0.9998, 0.5653], ["O", 0.1928, 0.4144, 0.4997], ["O", 0.0245, 0.123, 0.3748], ["O", 0.4784, 0.4376, 0.0729], ["O", 0.8644, 0.0335, 0.8853], ["O", 0.036, 0.3914, 0.2443], ["O", 0.6333, 0.1, 0.6832], ["O", 0.3039, 0.1599, 0.2976], ["O", 0.4601, 0.6379, 0.2991], ["O", 0.2854, 0.46, 0.7483], ["Y", 0.8354, 0.4241, 0.2434], ["Ga", 0.8548, 0.4215, 0.5356], ["O", 0.1171, 0.8978, 0.6233], ["O", 0.3856, 0.0057, 0.9836], ["Y", 0.5189, 0.0631, 0.8377], ["O", 0.2149, 0.1822, 0.5521], ["O", 0.5072, 0.4561, 0.5653], ["O", 0.7441, 0.783, 0.4331], ["O", 0.5377, 0.4727, 0.8216], ["Y", 0.3004, 0.8376, 0.8995], ["Y", 0.5028, 0.0818, 0.3752], ["O", 0.532, 0.2455, 0.8722], ["O", 0.0468, 0.3794, 0.8367], ["O", 0.3858, 0.95, 0.7376], ["O", 0.7584, 0.5987, 0.9099], ["O", 0.0313, 0.2029, 0.0339], ["O", 0.8978, 0.5241, 0.4181], ["O", 0.2751, 0.2024, 0.8102], ["O", 0.2837, 0.6979, 0.769], ["O", 0.024, 0.6242, 0.7055], ["O", 0.2481, 0.4974, 0.9981], ["Y", 0.8653, 0.6836, 0.5566], ["Y", 0.0313, 0.93, 0.4455], ["O", 0.7801, 0.3436, 0.8306], ["O", 0.2938, 0.4318, 0.2616], ["O", 0.2285, 0.6321, 0.437], ["O", 0.0205, 0.7351, 0.4639], ["Y", 0.2099, 0.1064, 0.9773], ["O", 0.7449, 0.3198, 0.0926], ["Y", 0.6497, 0.4477, 0.987], ["Y", 0.3396, 0.7779, 0.3664], ["Y", 0.412, 0.2947, 0.191], ["Ga", 0.2558, 0.0113, 0.262], ["O", 0.6375, 0.9301, 0.941], ["O", 0.4313, 0.7519, 0.0326], ["O", 0.8126, 0.817, 0.7022], ["O", 0.8619, 0.8039, 0.0004], ["Ga", 0.8645, 0.6407, 0.0553], ["O", 0.5551, 0.1368, 0.1897], ["O", 0.5062, 0.9345, 0.5065], ["Y", 0.1067, 0.3841, 0.0642], ["Y", 0.3532, 0.4891, 0.4315], ["O", 0.9677, 0.3108, 0.5574]]}, "structure_after_r2scan": {"lattice_angstrom": [[11.131, 0.208, -0.008], [0.208, 11.321, -0.018], [-0.008, -0.018, 11.55]], "sites_fractional": [["Y", 0.9342, 0.2249, 0.8749], ["Y", 0.8907, 0.5079, 0.8067], ["O", 0.211, 0.9277, 0.3864], ["Ga", 0.4518, 0.845, 0.6286], ["Ga", 0.7951, 0.9554, 0.9946], ["O", 0.4094, 0.9387, 0.2605], ["Y", 0.4364, 0.5775, 0.6985], ["Ga", 0.7033, 0.1847, 0.1674], ["O", 0.668, 0.4657, 0.3444], ["O", 0.4821, 0.2872, 0.3797], ["Y", 0.1509, 0.3298, 0.6643], ["O", 0.9625, 0.656, 0.193], ["Y", 0.5169, 0.9087, 0.1021], ["Y", 0.0697, 0.7994, 0.1263], ["O", 0.7921, 0.0512, 0.1209], ["O", 0.9255, 0.9202, 0.2775], ["O", 0.6996, 0.0374, 0.4011], ["Y", 0.0706, 0.5828, 0.3391], ["O", 0.8144, 0.224, 0.2859], ["O", 0.6645, 0.835, 0.2129], ["Y", 0.6896, 0.767, 0.8439], ["Y", 0.8556, 0.1693, 0.4671], ["Y", 0.2285, 0.0521, 0.6869], ["O", 0.0491, 0.1407, 0.7443], ["O", 0.7242, 0.3122, 0.536], ["O", 0.2819, 0.263, 0.05], ["O", 0.154, 0.9565, 0.8595], ["O", 0.374, 0.7299, 0.555], ["Y", 0.9666, 0.1028, 0.1936], ["O", 0.1779, 0.7278, 0.9884], ["Y", 0.3481, 0.6053, 0.1176], ["O", 0.2118, 0.713, 0.226], ["Ga", 0.5965, 0.3756, 0.4498], ["O", 0.7395, 0.5676, 0.1409], ["Ga", 0.7656, 0.9024, 0.3173], ["Y", 0.3735, 0.3578, 0.8987], ["Y", 0.1689, 0.7101, 0.6027], ["Y", 0.1514, 0.5806, 0.862], ["O", 0.9807, 0.5356, 0.9872], ["Y", 0.9748, 0.9536, 0.7501], ["O", 0.7912, 0.5266, 0.6415], ["O", 0.555, 0.7463, 0.716], ["Y", 0.6524, 0.6553, 0.2949], ["Y", 0.1518, 0.2641, 0.3941], ["Y", 0.6308, 0.3117, 0.7242], ["Y", 0.6943, 0.9559, 0.5835], ["O", 0.1421, 0.9957, 0.1416], ["O", 0.8866, 0.0091, 0.5691], ["O", 0.191, 0.4183, 0.4945], ["O", 0.0237, 0.1203, 0.3726], ["O", 0.4773, 0.4377, 0.0724], ["O", 0.8708, 0.0415, 0.8864], ["O", 0.0306, 0.3859, 0.2555], ["O", 0.6228, 0.1104, 0.689], ["O", 0.298, 0.1613, 0.2927], ["O", 0.459, 0.6336, 0.294], ["O", 0.2829, 0.4531, 0.7485], ["Y", 0.8314, 0.4184, 0.2417], ["Ga", 0.8531, 0.4256, 0.5313], ["O", 0.1203, 0.8989, 0.6223], ["O", 0.383, 0.9989, 0.9872], ["Y", 0.5015, 0.0759, 0.8433], ["O", 0.221, 0.1825, 0.5548], ["O", 0.4998, 0.4551, 0.5579], ["O", 0.7409, 0.7881, 0.4388], ["O", 0.5348, 0.4682, 0.8182], ["Y", 0.3087, 0.8306, 0.8971], ["Y", 0.4954, 0.082, 0.3728], ["O", 0.5484, 0.2506, 0.8901], ["O", 0.0448, 0.3828, 0.8224], ["O", 0.3906, 0.9417, 0.7424], ["O", 0.7542, 0.6037, 0.9155], ["O", 0.0349, 0.2111, 0.0404], ["O", 0.8881, 0.5317, 0.4169], ["O", 0.3104, 0.1807, 0.8162], ["O", 0.2804, 0.6921, 0.7676], ["O", 0.0196, 0.6306, 0.7086], ["O", 0.2508, 0.4912, 0.9954], ["Y", 0.8606, 0.6886, 0.5629], ["Y", 0.0314, 0.9298, 0.4472], ["O", 0.7823, 0.3483, 0.8314], ["O", 0.2765, 0.435, 0.2468], ["O", 0.2305, 0.6316, 0.4361], ["O", 0.0173, 0.7356, 0.4692], ["Y", 0.209, 0.1019, 0.975], ["O", 0.7468, 0.3168, 0.0898], ["Y", 0.648, 0.4449, 0.9835], ["Y", 0.339, 0.7761, 0.3668], ["Y", 0.4115, 0.2956, 0.1855], ["Ga", 0.254, 0.0111, 0.2591], ["O", 0.6379, 0.9341, 0.9399], ["O", 0.4456, 0.7487, 0.0279], ["O", 0.8058, 0.8275, 0.7054], ["O", 0.8708, 0.8049, 0.0026], ["Ga", 0.8639, 0.6396, 0.0567], ["O", 0.5518, 0.1348, 0.1893], ["O", 0.5035, 0.9427, 0.5131], ["Y", 0.1194, 0.3865, 0.0852], ["Y", 0.353, 0.4833, 0.4163], ["O", 0.9722, 0.3111, 0.5419]]}, "run_times": ["r²SCAN and HSE06 on the channel's crystal in our DFT code (4 atoms): 11 s on 16 vCPUs (Intel Xeon).", "melt, quench and vibrations of the glass with PET-MAD, 6 runs (100 atoms): 1,269 to 1,953 s each on 4 vCPUs (AMD EPYC).", "r²SCAN relaxation of the glass in our DFT code, 6 runs (100 atoms): 99 to 642 s each on 16 vCPUs (AMD EPYC, Intel Xeon).", "levels of the glass in our DFT code, once with HSE06 and twice with dielectric-dependent PBE0, 6 runs (100 atoms): 203 to 307 s each on 16 vCPUs (AMD EPYC).", "melt and quench of the insulator on the channel with PET-MAD, 10 runs (287 atoms): 715 to 1,841 s each on 16 vCPUs (AMD EPYC, Intel Xeon).", "r²SCAN relaxation of the stack in our DFT code, 10 runs (377 atoms): 333 to 1,041 s each on 16 vCPUs (AMD EPYC, Intel Xeon)."]}